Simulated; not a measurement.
{"formula": "Sc2RhSi", "space_group": "Amm2", "property": "electric field gradients and quadrupole couplings", "method": {"name": "r²SCAN", "program": "dft", "known_error": "In our tests on 74 crystals, 83 quadrupole couplings of various elements lay typically 10% from the measured ones, and within 25% four times in five, though small ones can be far off."}, "notes": ["The gradients are for atoms at rest. Vzz is the tensor's principal value of largest size. A coupling is the size of eQVzz/h, for the isotope's tabulated quadrupole moment Q (Stone, IAEA, INDC(NDS)-0833, 2021). A site's number counts its element's sites in the structure's order."], "caution": "Some of these results are doubtful; see the notes after them.", "structure": {"cell": {"a": 4.184, "b": 3.381, "c": 10.178}, "sites": [["Sc", "2a", 0, 0, 0], ["Sc", "2b", 0.5, 0, 0.2924], ["Rh", "2a", 0, 0, 0.7206], ["Si", "2b", 0.5, 0, 0.5735]], "relaxed_in": "r²SCAN", "starting_structure": "a guess, made by putting other elements into a known structure and scaling its cell"}, "values": {"sites": {"Sc1": {"Vzz_1e21_V_per_m2": 1.88, "asymmetry": 0.98, "isotope": "45Sc", "quadrupole_coupling_size_MHz": 9.98, "highest_NQR_line_MHz": 1.92}, "Sc2": {"Vzz_1e21_V_per_m2": -1.16, "asymmetry": 0.42, "Vzz_axis": "along a", "isotope": "45Sc", "quadrupole_coupling_size_MHz": 6.15, "highest_NQR_line_MHz": 1.29}, "Rh": {"Vzz_1e21_V_per_m2": 9.43, "asymmetry": 0.01}, "Si": {"Vzz_1e21_V_per_m2": 4.06, "asymmetry": 0.03}}}, "ground_state": {"method": "r²SCAN", "program": "dft", "energy_above_hull_meV_per_atom": 118, "magnetic_order": "none"}, "notes_on_the_results": {"notes": ["At Rh and Si, a coarser mesh of k-points may change the gradient by up to a quarter, or by 0.04 × 10²¹ V/m² where it is small.", "Where the asymmetry is near 1, Vzz's sign and axis say little.", "The remaining notes are on the crystal's structure and ground state.", "The crystal's relaxation moved far from the starting structure."]}, "run_times": {"this_property": ["r²SCAN single point with electric field gradients, 2 runs (4 atoms): 18 s (5,616 k-points) and 44 s (13,824 k-points) on 16 vCPUs (Intel Xeon)."]}}